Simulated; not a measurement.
{"formula": "Cs2CuSb", "space_group": "Cmcm", "property": "relaxed structure and formation energy", "method": {"name": "r²SCAN+rVV10", "program": "dft"}, "notes": ["A learned potential took the relaxation's first steps, and DFT finished it. No distortion of lower symmetry was looked for, except any that an order of spins or orbitals brings, so the crystal may be unstable against one.", "The values with spin–orbit coupling rest on a further run, with no atom moved. All the others leave it out.", "The hull is built from a list of measured and predicted phases of these elements, in the same method. Most of those were relaxed by a learned potential and then loosely by DFT, which in a few left the potential's cell as it was.", "In our tests the cohesive energies of 22 transition metals missed by 0.4 eV per atom on average, and a compound carries its elements' errors in proportion.", "The formation energy is relative to bcc Cs, fcc Cu and rhombohedral Sb.", "Our list of phases has no other structure of this formula, so none was compared.", "The gap in r²SCAN+rVV10 is typically 20 to 30% too narrow, by our tests."], "values": {"formation_energy_eV_per_atom": -0.418, "energy_above_hull_meV_per_atom": 44, "cohesive_energy_eV_per_atom": 2.54, "band_gap_eV": 1.38, "gap_is_direct": false, "least_direct_gap_eV": 1.57, "density_g_per_cm3": 4.8, "volume_Å3_per_atom": 39.02, "magnetic_order": "none", "formation_energy_with_spin_orbit_eV_per_atom": -0.418, "band_gap_with_spin_orbit_eV": 1.38, "least_direct_gap_with_spin_orbit_eV": 1.57, "dimensions_of_bonding": 3, "is_polar": false, "nearest_neighbours_Å": {"Cu–Sb": 2.49, "Cs–Cu": 3.62}, "neighbours": {"Cs": "4 Cu (2 at 3.62 and 2 at 4.48 Å), 7 Cs at 3.84 to 4.38 Å and 4 Sb (1 at 3.93, 1 at 3.95 and 2 at 4.01 Å) [1 more Sb at 4.74 Å]", "Cu": "2 Sb at 2.49 Å (180° apart), 2 Cu at 3.44 Å and 8 Cs (4 at 3.62 and 4 at 4.48 Å)", "Sb": "2 Cu at 2.49 Å (88° apart) and 8 Cs (2 at 3.93, 2 at 3.95 and 4 at 4.01 Å) [2 more Cs at 4.74 Å]"}, "lowest_mixture_of_other_formulas": [{"formula": "Cs2Sb", "space_group": "Pnma", "share_of_atoms": 0.75, "formation_energy_eV_per_atom": -0.616, "structure_is_from": "the Materials Project"}, {"formula": "Cu", "share_of_atoms": 0.25}], "energy_above_that_mixture_meV_per_atom": 44}, "structure": {"cell": {"a": 11.65, "b": 7.783, "c": 6.886}, "sites": [["Cs", "8g", 0.1646, 0.3262, 0.25], ["Cu", "4a", 0, 0, 0], ["Sb", "4c", 0, 0.7696, 0.25]], "relaxed_in": "r²SCAN+rVV10", "before_relaxation": {"source": "a calculated one, made by putting other elements into a structure from the Materials Project or the Crystallography Open Database and relaxing it with the learned potential PET-OMat", "space_group": "Cmcm", "cell": {"a": 11.853, "b": 8.035, "c": 6.946}, "sites": [["Cs", "8g", 0.1644, 0.3326, 0.25], ["Cu", "4a", 0, 0, 0], ["Sb", "4c", 0, 0.7721, 0.25]]}}, "notes_on_the_results": {"notes": ["The relaxed crystal is itself among the listed phases, one built by analogy.", "No moments survive from a start with parallel spins.", "The band gap is indirect, from Γ to the zone-boundary point k = (0.5, 0.5, 0). The least direct gap lies at the zone-boundary point k = (0.5, 0.5, 0). Here k is in the reciprocal axes of the conventional cell."], "on_the_method": {"known_error": "On compounds with a large volume per atom in our tests, it missed measured formation enthalpies by 0.06 eV per atom and volumes by 1.7% on average. Its competing phases and elements may have used any of our builds. Put on one zero, their energies agreed within 0.13 meV per atom in nine of ten, but about one magnetic run in fifty ended in another state."}}, "run_times": {"relaxation_and_ground_state": ["The learned potential PET-MAD, first guess at the structure, which DFT may not use (8 atoms): 17 s on 4 vCPUs (Intel Xeon).", "r²SCAN+rVV10 single point (8 atoms, 36 k-points, spin-polarised): 9 s on 16 vCPUs (Intel Xeon).", "r²SCAN+rVV10 single point (8 atoms, 3×3×3 k-mesh): 7 s on 4 vCPUs (Intel Xeon 6975P-C).", "r²SCAN+rVV10 relaxation, 2 runs (8 atoms): 20 s (36 k-points, 6 steps) and 24 s (128 k-points, 3 steps) on 4 vCPUs (Intel Xeon).", "r²SCAN+rVV10 single point with band energies, 2 runs (8 atoms, 36 k-points): 18 s (bands at 28 k-points) and 21 s (bands at 55 k-points) on 4 vCPUs (Intel Xeon 6975P-C).", "r²SCAN+rVV10+SOC single point with band energies (8 atoms, 3×3×3 k-mesh, bands at 11 k-points): 13 s on 4 vCPUs (AMD EPYC 9R45).", "Together these used 10 vCPU-minutes."]}}